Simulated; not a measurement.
{"material": "amorphous Si₇₇B₂₃ oxynitride with 23% N", "nominal_atomic_percent": {"B": 8.55, "N": 14.45, "O": 48.38, "Si": 28.62}, "how_its_cells_were_made": "The learned potential PET-MAD-S 1.6 cooled 6 melts of about 100 atoms (starting temperature 4200 to 4500 K) at 120 K/ps, with its pressure corrected to DFT's, to 45% of their starting temperature, and then to 300 K in a few ps. VASP, in r²SCAN+rVV10 without spin, then relaxed each glass's atoms and volume at 0 K. Springs kept the hot anions from pairing. So fast a quench leaves more disorder than a real glass has, and the composition may really crystallise or unmix.", "cell": "Number 2 of 6. One cell's values scatter about the glass's.", "atoms_in_the_cell": {"B": 9, "N": 15, "O": 49, "Si": 29}, "structure": {"method": "A learned potential's quench, last relaxed in r²SCAN+rVV10 by our DFT code.", "cubic_cell_side_angstrom": 11.145, "positions_angstrom": {"B": [[2.89, 9.56, 8.77], [7.31, 4.95, 4.1], [10.33, 5.35, 1.52], [7.66, 8.89, 11.0], [0.5, 5.21, 6.34], [4.08, 1.63, 2.31], [10.97, 7.89, 4.54], [5.93, 3.01, 8.12], [2.98, 5.74, 10.74]], "N": [[3.24, 4.14, 4.99], [4.44, 0.19, 2.03], [5.45, 2.29, 2.14], [9.31, 5.45, 0.51], [2.67, 6.61, 3.43], [4.19, 6.35, 6.19], [6.38, 4.73, 0.59], [1.84, 9.53, 9.76], [7.23, 4.4, 2.8], [1.64, 10.48, 6.31], [7.63, 9.7, 5.79], [11.0, 6.64, 3.89], [3.51, 10.88, 8.34], [2.91, 2.1, 2.81], [0.87, 0.93, 7.93]], "O": [[8.45, 5.47, 4.67], [10.86, 9.43, 8.22], [6.62, 0.31, 3.77], [7.36, 2.66, 7.69], [0.56, 0.94, 10.58], [0.4, 5.02, 7.69], [9.87, 2.16, 8.85], [8.63, 6.07, 9.03], [7.7, 1.51, 10.11], [0.71, 8.88, 4.26], [6.57, 8.88, 3.34], [1.01, 3.24, 9.5], [8.97, 10.08, 3.83], [4.05, 4.96, 10.43], [7.85, 10.06, 10.32], [6.58, 8.77, 0.7], [5.12, 1.89, 8.33], [6.75, 5.9, 7.18], [1.89, 10.76, 1.23], [6.08, 3.91, 9.17], [2.95, 6.54, 0.69], [6.31, 10.73, 7.93], [4.23, 4.51, 2.5], [6.09, 6.48, 9.64], [8.53, 7.89, 10.82], [10.07, 10.83, 6.23], [7.37, 8.27, 8.13], [6.14, 5.01, 4.81], [10.84, 7.27, 9.85], [10.72, 4.61, 5.51], [5.46, 0.14, 10.28], [1.5, 4.39, 3.07], [3.18, 1.77, 6.46], [3.24, 8.37, 8.12], [3.0, 8.43, 5.46], [2.67, 10.46, 3.79], [0.39, 6.0, 1.43], [10.91, 9.65, 10.98], [5.17, 7.01, 2.19], [7.17, 0.33, 1.24], [5.32, 8.77, 6.57], [1.53, 6.01, 5.88], [2.79, 4.04, 7.75], [5.16, 3.77, 6.86], [3.37, 8.78, 1.89], [7.73, 6.86, 2.05], [1.94, 5.65, 9.83], [9.98, 4.66, 2.7], [9.98, 8.2, 5.47]], "Si": [[6.5, 7.89, 2.07], [8.31, 2.16, 8.83], [5.58, 5.33, 6.26], [0.32, 1.82, 9.25], [3.57, 7.19, 2.07], [6.02, 0.72, 2.31], [5.71, 3.94, 2.05], [0.23, 8.8, 9.65], [2.94, 5.86, 5.06], [7.23, 6.7, 8.5], [5.07, 0.33, 8.7], [3.11, 10.34, 2.23], [2.98, 3.66, 3.28], [2.0, 9.58, 4.92], [3.51, 3.36, 6.47], [1.57, 4.53, 8.71], [1.11, 10.61, 11.0], [9.42, 6.64, 10.36], [6.69, 9.37, 7.14], [0.19, 10.65, 7.21], [1.15, 5.96, 2.91], [2.44, 0.55, 7.24], [9.29, 9.68, 5.4], [3.94, 7.99, 6.68], [9.99, 5.31, 4.22], [6.99, 0.2, 10.8], [7.34, 10.06, 4.12], [5.65, 5.02, 10.26], [7.77, 5.33, 1.43]]}}, "density": {"method": "The volume that VASP's r²SCAN+rVV10 gave after the learned potential's quench.", "known_error": "It was 4% from the measured density (root mean square) in 45 oxide glasses and dense films.", "g_per_cm3": 2.29}, "thermal_conductivity": {"method": "Calculated by the harmonic theory of Allen and Feldman, in r²SCAN+rVV10 without spin, by our plane-wave PAW DFT code. That relaxed the cell's atoms again at its volume, to 0.003 eV/Å, and found its force constants by perturbation theory, at 500 eV and Γ. They were interpolated to 4×4×4 wavevectors, with the long-ranged forces of the Born charges. A mode's diffusivity sums its couplings to the others by the heat flux, and we gave that sum's delta function a Gaussian's standard deviation of 1.7 meV, which is four spacings of the lower half of the modes. The modes have Bose–Einstein statistics, and the structure is frozen at every temperature. Anharmonicity, the long free paths of sound waves, any electrons' heat and a film's interfaces are left out.", "known_error": "It usually reads low, and it failed its check on films. For about 55 bulk oxide glasses at room temperature, it gave a median 0.8 of the measured value, and 0.65 to 1.1 for eight in ten. About a quarter of those were measured as diffusivities, which we multiplied by our own heat capacities. For 19 oxide and nitride films the median was 0.8 too, but that range was 0.5 to 1.6, and it predicted the changes between one laboratory's films no better than assuming none. In–Zn and In–Ga–Zn oxides read 0.45 to 0.75, and no oxide of Hf or Zr could be checked. Other temperatures are nearly unchecked, and the cold values can be much lower still, as Si₃N₄'s was at 100 K.", "at_300_k_w_per_m_k": 0.88, "along_x_y_and_z_at_300_k_w_per_m_k": [0.929, 0.832, 0.881], "by_temperature_w_per_m_k": {"100 K": 0.396, "150 K": 0.576, "200 K": 0.707, "250 K": 0.805, "300 K": 0.88, "400 K": 0.986, "500 K": 1.05, "600 K": 1.1}}, "dielectric_response": {"method": "Perturbation theory in r²SCAN+rVV10 by our DFT code, on a shifted 2×2×2 mesh, with the ions' part from the harmonic modes at Γ. One soft mode can dominate that part in a cell.", "known_error": "These weren't themselves checked against measurements. In 356 oxide cells both constants were a median 2% above those of a method in VASP, whose static constant erred by about 25% against measured oxides. That one was 1.6 to 1.8 times too high for five of nine films with much La or Zr, and only 0.4 to 0.6 of the four highest measured constants, those of Nb₂O₅, SrTa₂O₆, LaLuO₃ and a bismuth borate.", "electronic_dielectric_constant": 2.47, "static_dielectric_constant": 4.55, "mean_born_charges_e": {"B": 2.19, "N": -1.98, "O": -1.69, "Si": 3.19}}, "run_times": ["r²SCAN+rVV10 relaxation, perturbation theory with a field and Allen–Feldman sums in our DFT code (102 atoms): 487 s on 16 vCPUs (AMD EPYC)."]}